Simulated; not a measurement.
{"formula": "Sr3Ni2O6", "space_group": "I4/mmm", "property": "magnetic ground state among collinear orders", "method": {"name": "r²SCAN+U (U = 2.4 eV on Ni)", "program": "dft", "known_error": "On oxides and halides with a U in our tests, it told rightly whether a magnet has a net moment or is an antiferromagnet in 158 of 184, missed measured ordered moments by 0.3 μB on average, and gave an order to 10 of 11 that really have none. Its competing phases and elements may have used any of our builds. Put on one zero, their energies agreed within 0.13 meV per atom in nine of ten, but about one magnetic run in fifty ended in another state."}, "notes": ["The moments are spins alone, and a site's is that within a sphere whose radius is about 0.4 of its atom's shortest bond.", "A label such as O2 counts that element's sites, in the structure's order."], "caution": "Some of these results are doubtful; see the notes after them.", "values": {"magnetic_order": "antiferromagnetic", "kind_of_order_is_decided_in_this_method": false, "net_moment_μB_per_formula_unit": 0.0, "site_moments_μB": {"Ni": [1.14, -1.14], "O2": [0.12, -0.12]}, "list_of_orders": [{"order": "the ground state's order (spins opposed in none of the Ni–Ni pairs at 3.81 Å, all at 4.06 Å and none at 6.56 Å)", "energy_meV_per_magnetic_atom": -2.3}, {"order": "parallel spins", "energy_meV_per_magnetic_atom": 0}, {"order": "spins opposed in none of the Ni–Ni pairs at 3.81 Å, all at 4.06 Å and all at 6.56 Å", "energy_meV_per_magnetic_atom": 19.4}, {"order": "spins opposed in none of the Ni–Ni pairs at 3.81 Å, none at 4.06 Å and all at 6.56 Å", "energy_meV_per_magnetic_atom": 21}, {"order": "spins opposed in all of the Ni–Ni pairs at 3.81 Å, all at 4.06 Å and half at 6.56 Å", "energy_meV_per_magnetic_atom": 128}]}, "structure": {"cell": {"a": 3.808, "c": 20.081}, "sites": [["Sr", "2a", 0, 0, 0], ["Sr", "4e", 0, 0, 0.1808], ["Ni", "4e", 0, 0, 0.3989], ["O", "4e", 0, 0, 0.3037], ["O", "8g", 0, 0.5, 0.0853]], "relaxed_in": "r²SCAN+U (U = 2.4 eV on Ni)", "starting_structure": "a calculated one from the Alexandria database"}, "ground_state": {"method": "r²SCAN+U", "program": "dft", "energy_above_hull_meV_per_atom": 55}, "notes_on_the_results": {"notes": ["By their coarse meshes of k-points, the list's energies can be several meV off.", "The crystal lies 55 meV per atom above another structure of this formula, one built by analogy with a form of Sr₃Co₂O₆, in space group R-3c.", "The magnetic order is undecided, since the lowest states are too close to rank with confidence. One of them has a net moment of 2.0 μB per formula unit, and the values are for another. Spins are parallel out to 3.81 Å, and opposed in all of the Ni–Ni pairs at 4.06 Å and in none at 5.38 Å. The spins form (001) layers 4.1 to 6.0 Å apart, two up and two down. The pairs that O bridges at over 140° are Ni–O–Ni at 3.81 Å (161°), all parallel.", "This is the lowest state found from 15 collinear starts. The list's distances and energies, per Ni, are from rougher runs with fewer k-points, on the structure relaxed from parallel spins. With the full k-points, and relaxed only where that promised a gain, this state lies 2.2 meV per Ni below parallel spins. Relaxing this order promised next to no gain, so its structure is the one to which the parallel start relaxed. The list leaves out further states, from +55 up.", "The Ni ions lie on a symmetry axis and, by a rough count from the net moment, may have their d level partly filled, and no run started from a Jahn–Teller distortion that alternates from ion to ion. So r²SCAN+U could have missed a gap that needs such a distortion, or an order of the orbitals or charges.", "The electrons with a U may settle in several states, and this is the lowest that a search found in this cell.", "The crystal comes out as a metal with its U, which suits insulators: a U favours moments, and an order of charges or orbitals that would open a gap can be missed."]}}